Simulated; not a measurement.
{"formula": "NiP4O12", "space_group": "C2/c", "property": "refractive index and optical absorption", "method": {"name": "r²SCAN+U by independent particles, moved to HSE06's gap, without excitons, local fields, phonons or spin–orbit coupling", "program": "dft", "known_error": "We have no test on magnets, and in our tests on 54 other crystals with direct gaps over 1.2 eV, it missed the refractive index measured below the gap by 3% on average."}, "notes": ["The onsets share the error of HSE06's gap. In our tests on 44 magnetic insulators of 3d metals, HSE06 missed the measured gap, mostly an edge of absorption, by 0.7 eV on average, and was usually too wide.", "Coordinates of k are in the reciprocal axes of the conventional cell.", "The remaining notes are on the crystal's structure and ground state.", "In our tests on oxides, the gap in r²SCAN with a U missed measured ones by 0.5 eV on average, and was about as often too wide as too narrow.", "r²SCAN+U can choose the wrong magnetic order, or give one to a crystal that really has none."], "caution": "Some of these results are doubtful; see the notes after them.", "structure": {"cell": {"a": 12.362, "b": 7.676, "c": 10.018, "beta": 116.48}, "sites": [["Ni", "4c", 0.25, 0.25, 0], ["P", "8f", 0.0111, 0.2497, 0.0159], ["P", "8f", 0.1812, 0.0133, 0.6861], ["O", "8f", -0.0029, 0.4177, 0.411], ["O", "8f", 0.0675, 0.1119, 0.1505], ["O", "8f", 0.0787, 0.2366, 0.9235], ["O", "8f", 0.1216, 0.1781, 0.5793], ["O", "8f", 0.2356, 0.0664, 0.8437], ["O", "8f", 0.232, 0.4282, 0.8617]], "relaxed_in": "r²SCAN+U (U = 2.4 eV on Ni)", "starting_structure": "a calculated one from the Materials Project"}, "values": {"refractive_index_at_long_wavelengths": 1.87, "electronic_permittivity": 3.48, "refractive_index_at_589_nm": 2.13, "refractive_index_at_589_nm_by_polarisation": {"nearly perpendicular to the bc plane": 1.86, "along b": 2.17, "at 10° from c": 2.34}, "birefringence_at_long_wavelengths": 0.211, "birefringence_at_589_nm": 0.475, "abbe_number": null, "onset_of_direct_absorption_at_1_per_μm_eV": 2.43, "onset_above_band_gap_eV": 0.08, "onset_of_direct_absorption_at_10_per_μm_eV": 2.46, "direct_absorption_at_589_nm_per_μm": 0, "efficiency_of_an_ideal_solar_cell_0.5_μm_thick_by_direct_absorption_percent": 13.3}, "ground_state": {"method": "r²SCAN+U", "program": "dft", "energy_above_hull_meV_per_atom": 122, "magnetic_order": "ferromagnetic"}, "notes_on_the_results": {"notes": ["Every transition is moved up by 1.50 eV, which makes the least direct gap 2.43 eV, as in HSE06. The band gap in HSE06 is 2.35 eV, and without phonons nothing is absorbed between the two.", "The transition across r²SCAN+U's least direct gap, at a point near k = (0.5, 0.06, −0.25), is weak: its Kane energy 2|p|²/m is 0.06 eV, as a mean over polarisations. No transition at that point up to 3.0 eV higher has a mean Kane energy of 1 eV. But absorption is strong just above that gap, so the transition across the least direct gap doesn't describe the edge.", "Some polarisation reaches 1 per μm at 2.43 eV, and at 2.52 eV all of them do, a spread of 0.09 eV. The first polarisation lies along c and the last perpendicular to the bc plane, 89° apart.", "Up to 9 eV, the mean ε₂, smoothed by 0.1 eV, has peaks of 3.9 at 2.6 eV, 2.3 at 3.2 eV and 1.4 at 5.2 eV.", "The mean index rises by 0.5479 from 656 to 486 nm, for an Abbe number of 2.1, which doesn't count, since the crystal absorbs at or near those wavelengths.", "Sunlight (AM1.5G) offers 8.2 mA/cm² above the band gap of 2.35 eV, of which a film 500 nm thick on a mirror, with no reflection at its front, absorbs 7.1 by direct transitions. With only the radiative loss of a perfect absorber with that gap, a film's efficiency would be 13.3%. That is as uncertain as the absorption near the edge.", "The shift exceeds the gap that it corrects, so the strength of the absorption near the edge is uncertain. Where that absorption is strong, the index is uncertain too, even at long wavelengths. In a magnet one shift for all transitions is crude, and those within an ion's own shell, which colour many such crystals, are missing."]}, "run_times": {"this_property": ["HSE06 single point with band energies (34 atoms, 18 k-points, bands at 7 k-points, spin-polarised): 76 s on 16 vCPUs (AMD EPYC).", "r²SCAN+U single point with independent-particle optics (34 atoms, 96 k-points, 217 bands, k·p interpolation between the k-points, spin-polarised): 1.8 min on 16 vCPUs (AMD EPYC).", "r²SCAN+U single point with independent-particle optics (34 atoms, 96 k-points, 1 k-point for the optics, 53 empty bands, spin-polarised): 1.9 min on 16 vCPUs (AMD EPYC).", "Together these used 80 vCPU-minutes."]}}